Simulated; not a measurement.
{"formula": "TiW2B2", "space_group": "P4/mbm", "property": "orbital make-up of the electronic states", "method": {"name": "r²SCAN, with Löwdin's projections of the states", "program": "our DFT code", "known_error": "In our tests on 61 crystals, our DFT code and VASP agreed within 0.05 eV on a centre and 1 point on a share nine times in ten, but another choice of orbitals often changes a share by 10 to 60% of itself, and typically moves a centre by 0.1 eV, or by 0.3 for an early metal's d and 0.7 for a metal's p."}, "notes": ["Our DFT code projects the states on free atoms' orbitals, made orthogonal by Löwdin's method, and our own script averages over energy, so counts and shares are approximate.", "A shell's centre is the mean energy of the middle 80% of its filled states, over all its element's atoms, and its marks are the means around their 10% and 90% points. Its count includes its share of the bonds, so a formally empty shell has one too.", "Energies are from the Fermi level, and states are counted down to −17 eV. A shell may have gaps between its marks, so its centre is a mean and needn't be a level. Weight in a distant band can pull a mark far out, and the centre too.", "Densities of states are of both spins, and are converged to about 5%, except beside narrow peaks and in dips. Those at the Fermi level are averaged over about 0.1 eV, so beside a steep edge they take in its tail.", "The rest of the states lies in shells that aren't named, such as most elements' outer s, or in no orbital, as between the atoms. Most metals' empty p shells aren't projected on, so their neighbours' counts and shares take in part of that weight.", "These states are calculated without spin–orbit coupling, which would split W 5d."], "values": {"filled_shells": {"Ti 3d": {"electrons_per_atom": 2.9, "centre_eV": -2.74, "lower_mark_eV": -6.1, "upper_mark_eV": -0.9}, "W 5d": {"electrons_per_atom": 4.9, "centre_eV": -3.64, "lower_mark_eV": -7.4, "upper_mark_eV": -1.3}, "B 2p": {"electrons_per_atom": 2.6, "centre_eV": -4.84, "lower_mark_eV": -8.4, "upper_mark_eV": -2.5}}, "states_at_the_fermi_level_per_eV_per_atom": 0.19, "mean_states_per_eV_per_atom_in_ranges_from_the_fermi_level": {"−1.5 to 0 eV": 0.27, "−0.3 to 0 eV": 0.17, "0 to 0.3 eV": 0.22, "0 to 1.5 eV": 0.45}, "shares_at_the_fermi_level_percent": {"W 5d": 47, "Ti 3d": 39, "B 2p": 9, "the rest": 4}, "states_at_the_fermi_level_per_eV_per_atom_of_its_element": {"Ti 3d": 0.38, "W 5d": 0.23, "B 2p": 0.042}}, "structure": {"cell": {"a": 5.971, "c": 3.155}, "sites": [["Ti", "2a", 0, 0, 0], ["W", "4h", 0.176, 0.676, 0.5], ["B", "4g", 0.3879, 0.8879, 0]], "relaxed_in": "r²SCAN", "starting_structure": "a calculated one from the Alexandria database"}, "ground_state": {"method": "r²SCAN", "program": "our DFT code", "energy_above_hull_meV_per_atom": 67, "magnetic_order": "none"}, "notes_on_the_results": {"notes": ["Within 1.5 eV of the Fermi level the density of states, per eV and atom and averaged over about 0.1 eV, is highest (0.64) at the lower end of that range. Within 1.5 eV of the Fermi level it is lowest (0.16) at −0.15 eV."]}, "run_times": {"this_property": ["Our DFT code, r²SCAN single point with density of states (10 atoms, 396 k-points, 2,541-point k-mesh for the density of states): 8 s on 16 vCPUs (AMD EPYC)."]}}